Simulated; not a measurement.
{"formula": "Y5Sn4", "space_group": "P6_3/mcm", "property": "plasma frequency and Fermi velocity", "method": {"name": "r²SCAN", "program": "The DFT code and BoltzTraP2 26.3.1", "known_error": "In our tests on 28 metals, its plasma frequencies missed the measured ones by 13% in the median and were mostly too high, most of all in the magnets Fe and FeSn, at 1.7 and 2.6 times the measured."}, "notes": ["BoltzTraP2 interpolated the bands from 660 irreducible k-points. The sums over the Fermi surface are at 300 K, without spin–orbit coupling. The plasma frequency is Drude's, unscreened. All electrons are taken to have one mean free path λ, which isn't calculated. Correlations that make electrons heavier are left out."], "caution": "The crystal's structure or ground state is in some doubt; see the notes after the results.", "structure": {"cell": {"a": 9.331, "c": 6.596}, "sites": [["Y", "4d", "1/3", "2/3", 0], ["Y", "6g", 0.2679, 0, 0.25], ["Sn", "2b", 0, 0, 0], ["Sn", "6g", 0.6103, 0, 0.25]], "relaxed_in": "r²SCAN", "starting_structure": "a calculated one from the Open Quantum Materials Database"}, "values": {"plasma_frequency_eV": 1.91, "rms_fermi_velocity_1e5_m_per_s": 2.62, "resistivity_times_mean_free_path_1e-16_ohm_m2": 39.8, "lowest_plasma_frequency_eV": 1.46, "highest_plasma_frequency_eV": 2.58, "resistivity_times_mean_free_path_along_best_axis_1e-16_ohm_m2": 23.7, "resistivity_times_mean_free_path_along_worst_axis_1e-16_ohm_m2": 60.3}, "ground_state": {"method": "r²SCAN", "program": "dft", "energy_above_hull_meV_per_atom": 70, "magnetic_order": "none"}, "notes_on_the_results": {"notes": ["The plasma frequency is 1.46 eV in the ab plane and 2.58 along c, with a root mean square of 1.91. On their own k-mesh, these sums have 0.56 states per eV and atom at the Fermi level.", "The resistivity times λ is 60.3 × 10⁻¹⁶ Ω m² in the ab plane and 23.7 along c, with a harmonic mean of 39.8.", "The remaining notes are on the crystal's structure and ground state.", "The crystal lies 70 meV per atom above another structure of this formula, one from the Materials Project in space group Pnma."]}, "run_times": {"this_property": ["r²SCAN single point with band energies, 9 runs (18 atoms, 150 k-points): from 20 s (bands at 48 k-points) to 3.1 min (bands at 660 k-points) on 16 vCPUs (Intel Xeon), summing to 13 min.", "BoltzTraP2, band interpolation and Boltzmann transport, 5 runs (18 atoms, 11 bands): from 2 s (20 irreducible k-points) to 8 s (660 irreducible k-points) on 4 vCPUs (AMD EPYC), summing to 20 s.", "Together these used 3.4 vCPU-hours."]}}